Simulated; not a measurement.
{"formula": "RbBa2MnCl8", "space_group": "P-1", "property": "orbital make-up of the electronic states", "method": {"name": "r²SCAN+U+rVV10 (U = 1.7 eV on Mn), with Löwdin's projections of the states", "program": "our DFT code", "known_error": "In our tests on eleven compounds of Cr to Ni, VASP's U, which acts on other orbitals than our DFT code's, gave the d states 1 to 9 points more of the valence edge, in one made the lowest empty state another band's, and moved the d states' centre up by up to 0.4 eV and the anion's p down by up to 0.6 in the five where those were compared, while another choice of orbitals often changes a share by 10 to 60% of itself."}, "notes": ["Our DFT code projects the states on free atoms' orbitals, made orthogonal by Löwdin's method, and our own script averages over energy, so counts and shares are approximate.", "A shell's centre is the mean energy of the middle 80% of its filled states, over all its element's atoms, and its marks are the means around their 10% and 90% points. Its count includes its share of the bonds, so a formally empty shell has one too.", "Energies are from the valence-band top, and states are counted down to −12 eV, or −17 for Rb 4p, Ba 5p and Cl 3p. A shell may have gaps between its marks, so its centre is a mean and needn't be a level. Weight in a distant band can pull a mark far out, and the centre too.", "The U lowers the filled states of the shell that it acts on and raises the empty ones, so these figures depend on its size.", "The shares of the highest filled and the lowest empty state are means over any states that are degenerate with them. Those within 0.3 eV can differ, since a flatter band nearby can outweigh that state.", "The rest of the states lies in shells that aren't named, such as most elements' outer s, or in no orbital, as between the atoms. Most metals' empty p shells aren't projected on, so their neighbours' counts and shares take in part of that weight.", "The empty d shell of Ba is projected on for the shares, and not for the counts.", "The d shell of Ba is wide enough to take in part of the neighbours' states, so its weight in the filled states can be too high.", "These states are calculated without spin–orbit coupling, which would split Ba 5p and Rb 4p.", "The remaining notes are on the crystal's structure and ground state.", "In our tests on five chlorides and bromides, the gap in r²SCAN with a U was up to 1.5 eV too narrow.", "r²SCAN+U+rVV10 can choose the wrong magnetic order, or give one to a crystal that really has none."], "caution": "The crystal's structure or ground state is in some doubt; see the notes after the results.", "structure": {"cell": {"a": 6.396, "b": 6.748, "c": 8.682, "alpha": 108.19, "beta": 92.52, "gamma": 96.84}, "sites": [["Rb", "1a", 0, 0, 0], ["Ba", "2i", 0.4767, 0.6266, 0.2832], ["Mn", "1b", 0, 0, 0.5], ["Cl", "2i", 0.0093, 0.2825, 0.7413], ["Cl", "2i", 0.2405, 0.2579, 0.3845], ["Cl", "2i", 0.285, 0.8997, 0.6095], ["Cl", "2i", 0.4156, 0.7407, 0.9804]], "relaxed_in": "r²SCAN+U+rVV10 (U = 1.7 eV on Mn)", "starting_structure": "a calculated one from the Alexandria database"}, "values": {"filled_shells": {"Rb 4p": {"electrons_per_atom": 6.0, "centre_eV": -8.93, "lower_mark_eV": -9.0, "upper_mark_eV": -8.8}, "Ba 5p": {"electrons_per_atom": 6.0, "centre_eV": -10.89, "lower_mark_eV": -11.4, "upper_mark_eV": -10.6}, "Mn 3d": {"electrons_per_atom": 5.1, "centre_eV": -3.86, "lower_mark_eV": -4.8, "upper_mark_eV": -1.6}, "Cl 3p": {"electrons_per_atom": 5.7, "centre_eV": -1.72, "lower_mark_eV": -3.5, "upper_mark_eV": -0.6}}, "shares_within_0.3_eV_of_the_valence_band_top_percent": {"Cl 3p": 93, "Ba 5d": 3, "Mn 3d": 2, "the rest": 2}, "shares_within_0.3_eV_of_the_conduction_band_bottom_percent": {"Cl 3p": 60, "Mn 3d": 37, "Ba 5d": 1, "the rest": 3}, "shares_of_the_highest_filled_state_percent": {"Cl 3p": 95, "Ba 5d": 2, "Mn 3d": 1, "the rest": 1}, "shares_of_the_lowest_empty_state_percent": {"Cl 3p": 59, "Mn 3d": 37, "Ba 5d": 1, "the rest": 3}, "other_spins_edge_below_the_valence_band_top_eV": 0.03, "other_spins_edge_above_the_conduction_band_bottom_eV": 2.51, "top_and_bottom_have_opposite_spins": false}, "ground_state": {"method": "r²SCAN+U+rVV10", "program": "our DFT code", "energy_above_hull_meV_per_atom": 70, "magnetic_order": "ferromagnetic", "kind_of_order_is_decided_in_this_method": false}, "notes_on_the_results": {"notes": ["The highest energy at which Rb 4p holds most of the states is −8.82 eV, and the next band begins 3.90 eV above that. The highest energy at which Ba 5p holds most of the states is −10.57 eV, and the next band begins 1.55 eV above that.", "The remaining notes are on the crystal's structure and ground state.", "The magnetic order is undecided, since the lowest states are too close to rank with confidence.", "The electrons with a U may settle in several states, and this is the lowest that a search found in this cell."]}, "run_times": {"this_property": ["Our DFT code, r²SCAN+U+rVV10 single point with density of states, 2 runs (12 atoms, 100 k-points, 567-point k-mesh for the density of states, spin-polarised): 2.6 to 2.9 min each on 16 vCPUs (Intel Xeon).", "Of these, the runs added for the analysis of the shells (methods run: r²SCAN+U+rVV10) used 41 vCPU-minutes.", "Of these, the runs added for the analysis of the band edges (methods run: r²SCAN+U+rVV10) used 47 vCPU-minutes.", "A calculation may also rest on runs that weren't added for it."]}}